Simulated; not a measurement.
{"formula": "Cr5Ga", "space_group": "Cmmm", "property": "Bader charges", "method": {"name": "r²SCAN, with Bader's analysis of the density", "program": "our DFT code", "known_error": "In our tests on over 100 crystals, our DFT code's and VASP's mean charges of an element differed by 0.01 e in the median, and by about 0.3 e at most, in perchlorates, where our DFT code's match a calculation with all the electrons."}, "notes": ["Sites are numbered by element in the order of the structure's list, and are given only where an element's atoms differ by 0.05 e or more.", "A Bader charge is not an oxidation state: in a salt it's usually smaller, and in an alloy it also counts how the atoms share the space.", "Our own script averages the atoms' charges, and gives any maximum of the density on a bond between two like atoms of a non-metal or metalloid to those atoms.", "Electrons between the atoms, as in an electride, count as an atom's unless the density has a maximum there.", "The remaining notes are on the crystal's structure and ground state.", "r²SCAN puts the magnetic metals Cr, Fe and Co too low in energy beside many of their compounds, so one that has been made can seem unstable, most of all where that element is among its competing phases.", "r²SCAN can give a metal moments that are too large, or that the real one lacks, and can choose the wrong order.", "r²SCAN's large moments on Cr made several metals' volumes over 5% too large in our tests."], "structure": {"cell": {"a": 4.219, "b": 12.648, "c": 2.997}, "sites": [["Cr", "2a", 0, 0, 0], ["Cr", "4i", 0, 0.3301, 0], ["Cr", "4j", 0, 0.1653, 0.5], ["Ga", "2c", 0.5, 0, 0.5]], "relaxed_in": "r²SCAN", "starting_structure": "a calculated one from the Alexandria database"}, "values": {"mean_charges_e": {"Cr": 0.11, "Ga": -0.56}, "charges_of_unlike_sites_e": {"Cr1": 0.24, "Cr2": 0.14, "Cr3": 0.03}, "mean_basin_volumes_Å3": {"Cr": 12.9, "Ga": 15.4}}, "ground_state": {"method": "r²SCAN", "program": "our DFT code", "energy_above_hull_meV_per_atom": 18, "magnetic_order": "ferrimagnetic"}, "run_times": {"this_property": ["Our DFT code, r²SCAN single point with Bader charges (6 atoms, 1,080 k-points, spin-polarised): 64 s on 4 vCPUs (AMD EPYC)."]}}